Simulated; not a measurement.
{"formula": "KNaNbOF5", "space_group": "Pna2_1", "property": "relaxed structure and formation energy", "method": {"name": "r²SCAN", "program": "dft", "known_error": "On oxides and halides in our tests, it missed measured formation enthalpies by 0.07 eV per atom and volumes by 1% on average. Its competing phases and elements may have used any of our builds. Put on one zero, their energies agreed within 0.13 meV per atom in nine of ten, but about one magnetic run in fifty ended in another state."}, "notes": ["A learned potential took the relaxation's first steps, and DFT finished it. No distortion of lower symmetry was looked for, except any that an order of spins or orbitals brings, so the crystal may be unstable against one.", "The hull is built from a list of measured and predicted phases of these elements, in the same method. Most of those were relaxed by a learned potential and then loosely by DFT, which in a few left the potential's cell as it was.", "In our tests the cohesive energies of 22 transition metals missed by 0.4 eV per atom on average, and a compound carries its elements' errors in proportion.", "A label such as F1 counts that element's sites, in the structure's order.", "The formation energy is relative to bcc K, bcc Na, bcc Nb, O₂ molecules and F₂ molecules.", "In a wide-gap oxide of Ti, V, Nb, Ta, Mo or W, the gap in r²SCAN is typically 0 to 15% below the measured edge of absorption, by our tests."], "values": {"formation_energy_eV_per_atom": -3.24, "energy_above_hull_meV_per_atom": 4, "cohesive_energy_eV_per_atom": 4.97, "band_gap_eV": 5.21, "gap_is_direct": true, "least_direct_gap_eV": 5.21, "density_g_per_cm3": 3.11, "volume_Å3_per_atom": 15.75, "magnetic_order": "none", "dimensions_of_bonding": 3, "is_polar": true, "nearest_neighbours_Å": {"Nb–O": 1.74, "Nb–F": 1.95, "Na–F": 2.23, "K–F": 2.66}, "neighbours": {"K": "7 F at 2.66 to 2.84 Å and 1 O at 2.79 Å", "Na": "5 F at 2.23 to 2.41 Å and 1 O at 2.32 Å [NaF₅O octahedron, angles 70 to 101°]", "Nb": "1 O at 1.74 Å and 5 F at 1.95 to 2.12 Å [NbOF₅ octahedron, uneven bonds, angles 81 to 99°]", "O": "1 Nb at 1.74 Å, 1 Na at 2.32 Å and 1 K at 2.79 Å", "F1 and F2": "1 Nb at 1.98 to 2.12 Å, 1 Na at 2.25 to 2.41 Å and 2 K at 2.66 to 2.82 Å", "F3, F4 and F5": "1 Nb at 1.95 to 1.96 Å, 1 Na at 2.23 to 2.28 Å and 1 K at 2.73 to 2.84 Å"}, "shortest_distances_of_other_pairs_Å": {"Na–Nb": 3.47, "K–Na": 3.66, "K–Nb": 3.83}, "lowest_mixture_of_other_formulas": [{"formula": "Na3NbOF6", "space_group": "P2_12_12_1", "share_of_atoms": 0.407, "formation_energy_eV_per_atom": -3.175, "structure_is_from": "the Materials Project"}, {"formula": "K2Nb2O3F6", "space_group": "Pnma", "share_of_atoms": 0.289, "formation_energy_eV_per_atom": -3.24, "structure_is_by_analogy": true}, {"formula": "K2NbF7", "space_group": "P2_1/c", "share_of_atoms": 0.222, "formation_energy_eV_per_atom": -3.384, "structure_is_from": "the Materials Project"}, {"formula": "K3NbOF6", "space_group": "P2_12_12_1", "share_of_atoms": 0.082, "formation_energy_eV_per_atom": -3.228, "structure_is_by_analogy": true}], "energy_above_that_mixture_meV_per_atom": 4}, "measured": ["Measured at 153 K: a = 11.865 Å, b = 5.883 Å and c = 8.126 Å (Marvel et al., Journal of the American Chemical Society, 2007; COD 4110148). The relaxed volume is the same. In the measured cell, the relaxed fractional coordinates put every atom within 0.04 Å of its measured place.", "Measured: volume 15.75 Å³/atom (153 K, diffraction)."], "structure": {"cell": {"a": 11.837, "b": 5.884, "c": 8.143}, "sites": [["K", "4a", 0.0402, 0.0331, 0], ["Na", "4a", 0.1374, 0.5508, 0.246], ["Nb", "4a", 0.1519, 0.5412, 0.7394], ["O", "4a", 0.2209, 0.902, 0.199], ["F", "4a", 0.003, 0.2842, 0.2762], ["F", "4a", 0.0467, 0.285, 0.705], ["F", "4a", 0.126, 0.647, 0.5152], ["F", "4a", 0.1396, 0.4641, 0.9727], ["F", "4a", 0.2116, 0.837, 0.8019]], "relaxed_in": "r²SCAN", "before_relaxation": {"source": "a measured one from the Crystallography Open Database", "space_group": "Pna2_1", "cell": {"a": 11.865, "b": 5.883, "c": 8.126}, "sites": [["K", "4a", 0.0385, 0.032, 0], ["Na", "4a", 0.1389, 0.5467, 0.2487], ["Nb", "4a", 0.1508, 0.542, 0.7407], ["O", "4a", 0.2225, 0.9016, 0.2013], ["F", "4a", 0.0029, 0.2831, 0.2772], ["F", "4a", 0.0473, 0.2853, 0.7049], ["F", "4a", 0.1275, 0.6472, 0.5163], ["F", "4a", 0.1391, 0.465, 0.9723], ["F", "4a", 0.2121, 0.8356, 0.8029]]}}, "notes_on_the_results": {"notes": ["Through its 1 O and 5 F, Na shares an edge with 1 Nb, and corners with 4 Nb. Through its 1 O and 5 F, Nb shares an edge with 1 Na, and corners with 4 Na. That count leaves out K.", "Another structure of this formula, one from the Materials Project in space group P4/nmm, lies 5 meV per atom above the crystal, which counts as a tie, and its volume is about 5% larger.", "The relaxed crystal is itself among the listed phases, one from the Materials Project, and the Materials Project or the COD lists a sample in its space group.", "No moments survive from a start with parallel spins.", "The band gap is direct, at Γ."]}, "run_times": {"relaxation_and_ground_state": ["The learned potential PET-MAD, first guess at the structure, which DFT may not use (36 atoms): 12 s on 4 vCPUs (AMD EPYC).", "r²SCAN single point, 2 runs (36 atoms): 51 s (16 k-points, spin-polarised) and 78 s (80 k-points) on 4 vCPUs (Intel Xeon 6975P-C).", "r²SCAN relaxation (36 atoms, 16 k-points, 5 steps): 56 s on 4 vCPUs (Intel Xeon 6975P-C).", "r²SCAN single point with band energies, 2 runs (36 atoms, 16 k-points): 14 s (bands at 25 k-points) and 17 s (bands at 43 k-points) on 16 vCPUs (AMD EPYC).", "Together these used 21 vCPU-minutes."]}}